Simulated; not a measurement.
{"formula": "LuAgO2", "space_group": "R-3m", "property": "surface energy and band edges", "of": {"face": "(0 1 -1 5)", "termination": "half a plane of Ag, with O at 1.03 Å beneath it as cut"}, "method": {"name": "r²SCAN on a slab, with HSE06 for the band edges that are marked so", "program": "dft", "known_error": "In our tests on ten faces, ionisation energies were on average 0.4 eV off in HSE06 and 0.8 in r²SCAN, and up to 1.1 and 1.7 too low (MgO), and seven faces' affinities 0.3 and 0.4 eV off on average, and up to 0.9 and 1.2; the surface energy is untested."}, "notes": ["The band edges are the crystal's own, and leave out the face's states in the gap.", "The cut leaves half of one plane on each side, and a face that ends in a whole plane can have very different values.", "The cut breaks 7.4 Lu–O (2.23 Å) and 3.7 Ag–O (2.07 Å) bonds per nm², for the two new faces together.", "The slab is bare and stoichiometric. A learned potential (PET-OMat) chose its cut and starting positions, from which r²SCAN relaxed it, with its middle held. A reconstruction may have been missed.", "The remaining notes are on the crystal's structure and ground state.", "r²SCAN puts Cu's and Ag's filled d levels too high, so such a compound's gap is typically 0.8 to 1.5 eV too narrow, and can close."], "values": {"surface_energy_J_per_m2": 1.08, "ionisation_energy_eV": 5.03, "electron_affinity_eV": 2.55, "ionisation_energy_hse06_eV": 5.61, "electron_affinity_hse06_eV": 2.11, "gap_at_face_eV": 2.1, "empty_surface_states_below_conduction_bottom_eV": 0.37, "tensile_surface_stress_averaged_over_directions_N_per_m": 0.5, "outer_atoms_move_out_from_slab_middle_A": {"Ag": -0.83}}, "structure": {"cell": {"a": 3.4, "c": 18.7}, "sites": [["Ag", "3a", 0, 0, 0], ["Lu", "3b", 0, 0, 0.5], ["O", "6c", 0, 0, 0.1106]], "relaxed_in": "r²SCAN", "starting_structure": "a calculated one from the Materials Project", "slab": {"atoms": 80, "thickness_A": 23.1, "surface_cell": {"a": 6.8, "b": 8.11, "gamma": 77.9}}}, "ground_state": {"method": "r²SCAN", "program": "dft", "energy_above_hull_meV_per_atom": 0, "magnetic_order": "none"}, "run_times": {"this_property": ["The learned potential PET-OMat, first guess at the structure, which DFT may not use (4 atoms): 8 s on 4 vCPUs (Intel Xeon).", "The learned potential PET-OMat, screening and relaxations of candidate slabs, 3 runs (at most 128 atoms): from 32 s (1 face) to 3.4 min (12 faces) on 16 vCPUs (AMD EPYC), summing to 5.6 min.", "r²SCAN relaxation in a fixed cell, 6 runs (cell with vacuum): from 14 s (24 atoms, 15 k-points, 6 steps) to 50 s (80 atoms, 6 k-points, 4 steps) on 16 vCPUs (Intel Xeon), summing to 2.7 min.", "r²SCAN single point, 7 runs: from 8 s (4 atoms, 216 k-points) to 43 s (24 atoms, 24 k-points, cell with vacuum) on 4 vCPUs (Intel Xeon), summing to 2.5 min.", "r²SCAN single point, 5 runs (cell with vacuum): from 11 s (32 atoms, 24 k-points) to 82 s (80 atoms, 9 k-points) on 16 vCPUs, summing to 3.2 min.", "r²SCAN single point with band energies, 3 runs (cell with vacuum): from 50 s (32 atoms, 24 k-points, bands at 28 k-points) to 3.1 min (80 atoms, 9 k-points, bands at 20 k-points) on 16 vCPUs (Intel Xeon), summing to 5.0 min.", "r²SCAN single point with band energies, 2 runs (4 atoms, bands at 1 k-point): 5 s (196 k-points) and 5 s (108 k-points) on 4 vCPUs (Intel Xeon).", "HSE06 single point with band energies (4 atoms, 196 k-points, bands at 3 k-points): 6 s on 16 vCPUs (AMD EPYC).", "HSE06 single point, 3 runs (cell with vacuum): from 38 s (24 atoms, 12 k-points) to 2.7 min (56 atoms, 4 k-points) on 16 vCPUs (Intel Xeon), summing to 4.3 min.", "Together these used 5.8 vCPU-hours.", "These runs were for 3 cuts of its faces together."]}}